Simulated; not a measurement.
{"formula": "ZrTeSe4", "space_group": "P2/m", "property": "electronic permittivity and Born charges", "method": {"name": "HSE06 perturbation theory, with the ions held, on the structure from r²SCAN+rVV10", "program": "dft", "known_error": "In our tests of HSE06 on 19 crystals without moments, the electronic permittivity was typically 2% from the measured one, and at worst 35% too low."}, "notes": ["The indices and the reflectance, at normal incidence, hold well below the gap and above the vibrations, and the polarisability is by Clausius and Mossotti's relation. A single permittivity is a mean over directions, and the single index and the reflectance follow from the mean electronic permittivity. The principal indices are listed lowest first, and the birefringence is their spread.", "Tensors have x along a and y in the plane of a and b, and a Born tensor is that of the atom at its site's listed position, with a row for each direction of the field. An element's sites are numbered in the structure's order.", "The structure's stability wasn't tested in HSE06.", "The values leave out spin–orbit coupling.", "The remaining notes are on the crystal's structure and ground state.", "Without spin–orbit coupling, a narrow gap in r²SCAN+rVV10 of a compound of Sb, Te, Hg or Tl can be too wide as well as too narrow.", "With spin–orbit coupling a gap in r²SCAN+rVV10 is usually too narrow, so it needn't be nearer the real one than the gap without."], "caution": "Some of these results are doubtful; see the notes after them.", "values": {"electronic_permittivity": 13.8, "refractive_index": 3.72, "principal_refractive_indices": [2.583, 4.043, 4.298], "birefringence": 1.716, "reflectance_below_the_gap": 0.332, "electronic_polarisability_Å3_per_formula_unit": 31.3, "electronic_permittivity_tensor": [[6.67, 0, -0.21], [0, 16.3, 0], [-0.21, 0, 18.5]], "born_charges_e": [{"site": "Zr", "mean": 5.45, "tensor": [[0.89, 0, -0.72], [0, 6.55, 0], [-0.75, 0, 8.9]]}, {"site": "Te", "mean": 6.66, "tensor": [[1.64, 0, 0.3], [0, 9.83, 0], [0.13, 0, 8.5]]}, {"site": "Se1", "mean": -3.02, "tensor": [[-0.39, 0, 0.33], [0, -4.63, 0], [-0.1, 0, -4.04]]}, {"site": "Se2", "mean": -3.04, "tensor": [[-0.88, 0, -0.12], [0, -3.56, 0], [0.41, 0, -4.66]]}]}, "structure": {"cell": {"a": 6.147, "b": 3.86, "c": 6.817, "beta": 90.52}, "sites": [["Zr", "1a", 0, 0, 0], ["Te", "1f", 0, 0.5, 0.5], ["Se", "2m", 0.259, 0, 0.3225], ["Se", "2n", 0.253, 0.5, 0.8403]], "relaxed_in": "r²SCAN+rVV10", "starting_structure": "a calculated one from the Alexandria database"}, "ground_state": {"method": "r²SCAN+rVV10", "program": "dft", "energy_above_hull_meV_per_atom": 65, "magnetic_order": "none"}, "notes_on_the_results": {"notes": ["Light that passes straight through the layers has indices of 4.043 and 4.298, which differ by 0.255.", "Where the gap without exact exchange is narrow or closed, as it is here, HSE06's electronic permittivity can be far off."]}, "run_times": {"this_property": ["HSE06 single point (6 atoms, 48 k-points): 13 s on 16 vCPUs (Intel Xeon).", "HSE06 DFPT permittivity and Born charges with their ground state (6 atoms, 48 k-points, 1,536-point non-uniform k-mesh for the field's response in a reduced basis, 12-point k-mesh for the exact exchange in that response): 20 min on 32 vCPUs (Intel Xeon).", "Together these used 10 vCPU-hours."]}}